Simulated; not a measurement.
{"formula": "Sr6YRh(BO3)6", "space_group": "R-3", "property": "point defect", "of": {"defect": "N on O's site", "site": ["O", "18f", 0.0419, 0.1631, 0.3895]}, "method": {"name": "HSE06 supercell at one k-point, with the atoms held where r²SCAN left them after a search in PBEsol, and corrected for its size, with a higher spin's energy counted from its closed shell's by a second code", "program": "VASP 6.6.1, with our DFT code for the band gap and the permittivities, our DFT code for the energy of a higher spin against its closed shell, and pydefect 0.10.1 for the correction", "known_error": "Only two deep acceptors' levels were checked, which were 0.06 and 0.13 eV deeper than measured. None of those checks against measurement had a state whose energy was counted from its closed shell's by a second code, as one is here."}, "notes": ["In such a compound of Rh, HSE06's gap may be too wide as well as too narrow, and the levels' depths err with it.", "The remaining notes are on the crystal's structure and ground state.", "In our tests on compounds of Rh, Ir, Pd, Pt or Au with oxygen or a halogen, the gap in r²SCAN was typically 30 to 50% narrower than HSE06's, which may itself be too wide."], "structure": {"cell": {"a": 12.231, "c": 9.116}, "sites": [["Sr", "18f", 0.0427, 0.4708, 0.3034], ["Y", "3a", 0, 0, 0], ["Rh", "3b", 0, 0, 0.5], ["B", "18f", 0.0562, 0.1928, 0.2408], ["O", "18f", 0.0071, 0.2631, 0.1873], ["O", "18f", 0.0322, 0.8726, 0.1534], ["O", "18f", 0.0419, 0.1631, 0.3895]], "relaxed_in": "r²SCAN", "starting_structure": "a calculated one from the Materials Cloud three-dimensional crystals database, as copied in the data set Massive Atomic Diversity"}, "values": {"host_band_gap_eV": 4.39, "stable_charges": [1, 0, -1], "transition_levels": [{"charges": "+1/0", "above_valence_band_eV": null, "below_conduction_band_eV": null}, {"charges": "0/-1", "above_valence_band_eV": 2.35, "below_conduction_band_eV": 2.05}]}, "ground_state": {"method": "r²SCAN", "program": "our DFT code", "energy_above_hull_meV_per_atom": 0, "magnetic_order": "none"}, "notes_on_the_results": {"notes": ["Charges from +1 to −1 were calculated, in a supercell of 128 atoms whose images lie 12.2 Å apart. There, at one mean-value k-point, away from Γ, VASP relaxed eleven defect structures with PBEsol, and then, with r²SCAN, the best at each charge that the defect held. A relaxation stops, often at its first step in the second functional, once it is predicted to gain under 4 meV more in the first or 8 meV in the second, and that gain is counted. One that runs out of steps may have up to 50 meV left. The size correction (after Kumagai and Oba) uses a static permittivity of 10.1 to 10.3 by axis. Of three sites it is on the one that is lowest at a charge of −1, by 0.55 and 0.78 eV in PBEsol. Its other charges were started only there, and on another site its levels may differ.", "VASP then ran HSE06 on three of the defect's structures and on the perfect cell, with the atoms held. Those are the states that were stable in r²SCAN or might become so, and the hybrid hasn't tested any other charge. The valence-band top is the perfect cell's highest level, moved by r²SCAN's step from its k-point to the true top, and the gap of 4.4 eV is HSE06's by our DFT code.", "As the Fermi level rises through the gap, the defect's charge goes from +1 to 0, then −1. (0/−1) lies 2.35 eV above the valence-band top and 2.05 eV below the conduction-band bottom.", "At a charge of −1, it has 1 B at 1.41 Å and 1 Rh at 2.04 Å, where O had 1 B at 1.39 Å and 1 Rh at 2.06 Å. At a charge of 0, with one unpaired electron and 61% of the atoms' spin on one N, it has 1 B at 1.45 Å and 1 Rh at 1.94 Å, where O had 1 B at 1.39 Å and 1 Rh at 2.06 Å. At a charge of +1, with two unpaired electrons and 81% of the atoms' spin on one N and one Rh, it has 1 B at 1.49 Å and 1 Rh at 1.82 Å, where O had 1 B at 1.39 Å and 1 Rh at 2.06 Å, and lies 0.3 Å off the site.", "Where a closed shell's last filled and first empty orbitals lay close in energy and were at least partly localised, our DFT code relaxed it in r²SCAN both without spin and as a triplet. For the charge of +1, where they lay 0.10 eV apart, the triplet was then relaxed in VASP too, and there it lies 0.33 eV lower than the closed shell, and so takes its place. Our DFT code then ran HSE06 on both spins, each held at its own structure in r²SCAN. The higher spin's energy is VASP's for the closed shell plus our DFT code's difference, and its atoms' spins are our DFT code's, by Hirshfeld's partition. In HSE06 the triplet at +1 is 0.44 eV lower than the closed shell, and takes its place. No state with opposed spins and no net moment was sought.", "Each charge's spin was chosen at a k-point that splits degenerate levels, and in PBEsol unless another came close there or a triplet was run as above, so a higher one may be the true one. Only the nearest neighbours are listed, so longer bonds may be left out.", "With two or more holes, this defect may have a lower structure than the search found, since the atoms around it can then bond or move in more ways than were tried. So the values that this is likeliest to change aren't given, and the others are for the structures that were found."]}, "run_times": {"this_property": ["Our DFT code, r²SCAN single point (32 atoms, 3×3×3 k-mesh): 12 s on 4 vCPUs (AMD EPYC).", "Our DFT code, HSE06 single point with band energies (32 atoms, 3×3×3 k-mesh, bands at 2 k-points): 1.7 min on 16 vCPUs (AMD EPYC).", "Our DFT code, r²SCAN single point with band energies (32 atoms, 4×4×4 k-mesh, bands at 4 k-points): 8 s on 16 vCPUs (AMD EPYC).", "Our DFT code, r²SCAN DFPT Γ-point phonons, permittivity and Born charges with their ground state (32 atoms, 54 k-points, further k-points of its own for the field's response): 95 s on 16 vCPUs (AMD EPYC).", "pydefect, finite-size charge corrections, 15 runs: 2 to 4 s each on 4 vCPUs, summing to 41 s.", "Our DFT code, r²SCAN relaxation of a supercell's atoms, to compare its spins, 2 runs (128 atoms, 1 k-point): 2.0 min (2 steps) and 11 min (spin-polarised, 4 steps) on 4 vCPUs (Intel Xeon).", "Our DFT code, HSE06 single point of a supercell, to compare its spins, 2 runs (128 atoms, 1 k-point): 15 min and 27 min (spin-polarised) on 4 vCPUs (Intel Xeon).", "Its runs, timed or not, include those on the perfect crystal, and the semilocal search for the defect's structures."]}}